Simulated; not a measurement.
{"formula": "HfP2S8", "space_group": "C2/m", "property": "refractive index and optical absorption", "method": {"name": "r²SCAN+rVV10 by independent particles, moved to HSE06's gap, without excitons, local fields, phonons or spin–orbit coupling", "program": "dft", "known_error": "In our tests on 54 crystals with direct gaps over 1.2 eV, it missed the refractive index measured below the gap by 3% on average, while Abbe numbers were about a quarter too high, and absorption near the edge was often only half the measured."}, "notes": ["Local fields would lower the index and the absorption most for light polarised perpendicular to its layers. In our tests on four layered semiconductors, that index less the one within the layers was 0.2 to 0.6 too high, so a large birefringence may be half the real one, and a small one many times too small or of the wrong sign.", "The onsets share the error of HSE06's gap. In our tests on 150 semiconductors to which it gave 1 to 4 eV, HSE06 missed the measured gap by 0.3 eV on average, and was up to about 1 eV too narrow in ionic ones.", "Coordinates of k are in the reciprocal axes of the conventional cell."], "caution": "Some of these results are doubtful; see the notes after them.", "structure": {"cell": {"a": 9.257, "b": 10.051, "c": 5.706, "beta": 94.97}, "sites": [["Hf", "2a", 0, 0, 0], ["P", "4i", 0.2213, 0, 0.436], ["S", "4i", 0.2383, 0, 0.7901], ["S", "4i", 0.439, 0, 0.3355], ["S", "8j", 0.1253, 0.1649, 0.2822]], "relaxed_in": "r²SCAN+rVV10", "starting_structure": "a calculated one from the Alexandria database"}, "values": {"refractive_index_at_long_wavelengths": 2.41, "electronic_permittivity": 5.83, "refractive_index_at_589_nm": 2.59, "refractive_index_at_589_nm_by_polarisation": {"along b": 2.36, "at 37° from a": 2.56, "at 42° from c": 2.83}, "birefringence_at_long_wavelengths": 0.395, "birefringence_at_589_nm": 0.467, "abbe_number": null, "onset_of_direct_absorption_at_1_per_μm_eV": 2.56, "onset_above_band_gap_eV": 0.83, "onset_of_direct_absorption_at_10_per_μm_eV": 3.22, "direct_absorption_at_589_nm_per_μm": 0.2, "efficiency_of_an_ideal_solar_cell_0.5_μm_thick_by_direct_absorption_percent": 9.2}, "ground_state": {"method": "r²SCAN+rVV10", "program": "dft", "energy_above_hull_meV_per_atom": 89, "magnetic_order": "none"}, "notes_on_the_results": {"notes": ["Every transition is moved up by 0.71 eV, which makes the least direct gap 1.80 eV, as in HSE06. The band gap in HSE06 is 1.73 eV, and without phonons nothing is absorbed between the two.", "The transition across r²SCAN+rVV10's least direct gap, at the zone-boundary point k = (0, 0, 0.5), is forbidden or nearly so: its Kane energy 2|p|²/m is under 0.01 eV. The first transition at that point whose mean Kane energy is 1 eV or more lies 2.20 eV higher.", "Direct absorption that is under 1 per μm, but can still matter in a thick piece, begins at the least direct gap of 1.80 eV.", "Some polarisation reaches 1 per μm at 2.32 eV, and at 3.15 eV all of them do, a spread of 0.83 eV. The first polarisation lies along b and the last at 12° from c, 90° apart.", "Up to 9 eV, the mean ε₂, smoothed by 0.1 eV, has peaks of 7.1 at 4.1 eV, 5.7 at 5.4 eV and 6.7 at 8.4 eV.", "Light of 589 nm lies above the direct gap, so the index there is the real part of a complex one, which we haven't tested and which can change fast with the wavelength. The mean index rises by 0.1582 from 656 to 486 nm, for an Abbe number of 10.1, which doesn't count, since the crystal absorbs at or near those wavelengths.", "Sunlight (AM1.5G) offers 21.6 mA/cm² above the band gap of 1.73 eV, of which a film 500 nm thick on a mirror, with no reflection at its front, absorbs 7.1 by direct transitions. With only the radiative loss of a perfect absorber with that gap, a film's efficiency would be 9.2%.", "The remaining notes are on the crystal's structure and ground state.", "Another structure of this formula, one built by analogy with a form of NbP₂S₈, in space group P-4n2, lies 86 meV per atom below the crystal.", "At its size, the gap in r²SCAN+rVV10 is typically 20 to 40% too narrow, by our tests, and can be under half the real one."]}, "run_times": {"this_property": ["HSE06 single point with band energies (11 atoms, 75 k-points, bands at 4 k-points): 23 s on 16 vCPUs (AMD EPYC).", "r²SCAN+rVV10 single point with independent-particle optics (11 atoms, 64 k-points, 96 bands, k·p interpolation between the k-points): 39 s on 4 vCPUs (AMD EPYC).", "r²SCAN+rVV10 single point with independent-particle optics (11 atoms, 64 k-points, 1 k-point for the optics, 22 empty bands): 25 s on 4 vCPUs (AMD EPYC).", "Together these used 10 vCPU-minutes."]}}